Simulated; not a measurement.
{"material": "amorphous Si₆₈Y₃₂ oxide", "family": "silicate glasses and oxynitrides", "design": {"base": "Si", "second": "Y", "second_percent": 32, "third": null, "third_percent": 0, "fourth": null, "fourth_percent": 0, "nitrogen": 0}, "nominal_atomic_percent": {"O": 64.79, "Si": 23.94, "Y": 11.27}, "method": "One cell of this glass, which learned potentials quenched from the melt and DFT then relaxed. One cell's values scatter about the glass's. Springs kept the hot anions from pairing. So fast a quench leaves more disorder than a real glass has, and the composition may really crystallise or unmix. VASP then calculated the cells in r²SCAN+rVV10 at one k-point, without spin. A cell counts as relaxed if no force is over 0.15 eV/Å. A learned potential proposes how the ions follow a strain or a field, and directions in which it slides are pinned. That can leave one cell's modulus a fifth too high. The moduli are Voigt's averages, an upper bound. Neighbours are counted within 1.32 times the cation's usual distance to its three nearest anions, and their means are over the cations. The mean bond length averages each kind of bond's median. The formation energy is from the elements' crystals and molecules, whose runs had their own cutoff and k-meshes, with no correction. The electrons' responses are plain r²SCAN's. The spectrum is of independent electrons on a finer mesh, with the empty bands raised by HSE06's shift. Tauc's line is fitted where α is 30,000 to 200,000 per cm, and no gap is given where it ends well below the cells' lowest transitions. The index is at 633 nm, from ε∞ in a finite field, with that spectrum's dispersion.", "check_against_measurements": {"summary": "Against measurements on dense films and bulk glasses of oxides and oxynitrides, this method's mean error, and its root-mean-square error in a change, were: density 1% low and 5% (45 cases); Young's modulus 18% low and 21% (29 cases); index 1% high and 3% (34 cases); dielectric constant κ 3% low and 37% (76 cases); Tauc gap 13% low and 23% (31 cases, and 1 with no value). Over amorphous materials of all sorts, they were 1% high and 2% for 50 bond lengths, and 1% high and 13% for 53 coordination numbers. No formation energy or thermal conductivity was compared.", "properties": {"density": {"bar": "met", "least_change_taken_as_resolved": "12%"}, "Young's modulus": {"bar": "missed, with an error in a change of 21% (23% among films), against a bar of 11% and 64% for predicting no change", "least_change_taken_as_resolved": "26%"}, "refractive index": {"bar": "missed, with an error in a change of 4.1% among films, against a bar of 3.5% and 19% for predicting no change", "least_change_taken_as_resolved": "7%"}, "dielectric constant κ": {"bar": "missed, with an error in a change of 37% (45% among films), against a bar of 15% and 90% for predicting no change", "least_change_taken_as_resolved": "57%"}, "Tauc gap": {"bar": "missed, with an error in a change of 23%, against a bar of 9% and 39% for predicting no change", "least_change_taken_as_resolved": "26%"}, "mean bond length": {"bar": "missed, with an error in a change of 2.7% among films, against a bar of 2% and 22% for predicting no change", "least_change_taken_as_resolved": "4%"}, "mean coordination number": {"bar": "missed, with an error in a change of 13% (15% among films), against a bar of 10% and 69% for predicting no change", "least_change_taken_as_resolved": "17%"}}}, "atoms_in_the_cell": {"O": 66, "Si": 24, "Y": 12}, "density_g_per_cm3": 3.371, "youngs_modulus_gpa": 82.003, "mean_coordination": 4.778, "mean_bond_length_angstrom": 1.925, "formation_energy_ev_per_atom": -3.248, "static_dielectric_constant": 8.247, "refractive_index": 1.667, "tauc_gap_ev": 6.454, "bulk_modulus_gpa": 63.634, "shear_modulus_gpa": 31.902, "electronic_dielectric_constant": 2.734, "hse06_gap_between_levels_at_gamma_ev": 5.398, "failures": [], "structure_from_the_learned_potential": {"cubic_cell_side_angstrom": 11.128, "positions_angstrom": {"O": [[9.183, 1.31, 6.975], [0.687, 4.596, 10.946], [5.802, 7.739, 4.219], [3.524, 7.752, 5.497], [3.632, 5.249, 6.842], [11.115, 2.813, 4.05], [3.682, 10.499, 4.89], [10.826, 4.775, 2.26], [2.509, 2.12, 3.899], [10.499, 6.78, 0.559], [5.962, 4.216, 7.54], [0.45, 7.909, 4.318], [1.004, 2.1, 6.213], [8.206, 1.314, 9.314], [8.837, 8.177, 10.002], [1.121, 1.247, 1.86], [5.434, 10.043, 2.816], [10.709, 0.377, 8.812], [10.114, 5.665, 5.086], [1.767, 1.449, 9.905], [8.446, 0.997, 4.214], [5.442, 8.646, 8.784], [0.178, 10.135, 6.446], [5.307, 1.174, 0.837], [2.022, 4.348, 5.026], [2.758, 8.039, 0.168], [11.077, 5.033, 8.01], [3.332, 0.242, 2.17], [3.774, 7.562, 2.638], [7.411, 4.946, 5.377], [6.947, 6.668, 7.394], [6.545, 2.074, 6.238], [6.361, 4.059, 2.528], [9.168, 5.611, 9.714], [3.512, 3.638, 10.094], [4.946, 5.978, 9.536], [3.783, 10.174, 10.299], [5.389, 1.084, 3.649], [8.076, 9.482, 3.554], [1.158, 9.99, 10.321], [8.499, 4.387, 7.578], [1.616, 6.314, 1.756], [11.045, 7.399, 9.105], [5.777, 3.998, 11.082], [4.634, 1.935, 7.998], [3.888, 5.685, 0.733], [2.505, 8.554, 8.605], [2.155, 5.898, 8.823], [6.096, 8.886, 0.104], [10.551, 0.603, 0.096], [4.228, 5.555, 4.22], [1.214, 10.985, 4.028], [9.838, 2.282, 1.879], [8.823, 3.993, 3.628], [6.943, 6.23, 0.848], [8.141, 3.738, 0.604], [5.942, 0.04, 9.592], [6.251, 10.355, 5.571], [8.184, 6.779, 3.632], [8.092, 9.692, 7.39], [10.193, 2.992, 9.014], [7.7, 0.305, 1.73], [4.505, 3.283, 5.498], [0.842, 7.067, 6.668], [10.094, 10.924, 2.642], [9.571, 7.873, 6.216]], "Si": [[3.58, 4.656, 5.394], [4.475, 4.853, 10.593], [0.591, 0.361, 10.114], [7.166, 5.127, 6.995], [4.943, 0.392, 2.184], [0.381, 5.574, 1.047], [5.298, 2.879, 6.886], [9.563, 1.537, 8.498], [0.837, 6.431, 8.143], [3.03, 6.918, 1.328], [8.654, 5.473, 4.373], [10.185, 3.483, 2.894], [4.285, 7.18, 4.191], [9.89, 7.013, 10.236], [8.479, 10.971, 3.058], [10.794, 7.129, 5.435], [5.386, 9.701, 10.017], [1.438, 2.864, 4.885], [6.872, 4.593, 1.1], [9.666, 4.509, 8.628], [2.111, 0.783, 3.084], [2.516, 9.103, 10.098], [5.17, 10.658, 4.435], [10.704, 0.926, 1.665]], "Y": [[1.522, 3.718, 9.25], [6.807, 8.089, 2.279], [1.852, 9.294, 5.294], [6.946, 0.33, 7.511], [4.063, 1.409, 10.035], [6.866, 2.739, 4.153], [6.819, 7.162, 9.818], [10.588, 0.711, 5.347], [7.467, 1.746, 0.2], [10.065, 9.252, 7.922], [3.952, 7.074, 7.822], [7.512, 8.451, 5.609]]}}, "structure_relaxed_by_dft": {"cubic_cell_side_angstrom": 11.128, "positions_angstrom": {"O": [[9.07, 1.421, 7.188], [0.843, 4.615, 10.821], [5.666, 7.669, 4.259], [2.973, 7.773, 4.501], [4.187, 6.0, 6.297], [11.108, 3.02, 4.365], [3.576, 10.539, 5.174], [10.985, 4.641, 2.205], [2.42, 2.289, 4.188], [10.612, 6.707, 0.563], [5.938, 4.206, 7.523], [0.059, 8.213, 4.295], [1.069, 2.466, 6.618], [8.221, 1.201, 9.568], [8.99, 8.196, 10.037], [1.015, 1.501, 2.108], [5.217, 10.029, 2.953], [10.707, 0.398, 8.868], [10.056, 5.773, 4.986], [1.865, 1.392, 9.809], [8.814, 0.685, 4.478], [5.49, 8.608, 8.895], [0.116, 10.147, 6.609], [5.149, 1.015, 0.905], [2.034, 4.629, 5.316], [2.838, 7.818, 11.0], [11.01, 5.026, 7.946], [3.137, 0.339, 2.408], [4.22, 7.359, 2.145], [7.389, 5.154, 5.426], [6.955, 6.689, 7.552], [6.567, 2.158, 6.0], [6.601, 3.566, 2.23], [9.2, 5.673, 9.709], [3.574, 3.548, 9.696], [5.113, 5.871, 9.542], [3.812, 10.114, 10.346], [5.223, 1.095, 3.767], [7.984, 9.383, 3.54], [1.193, 9.964, 10.335], [8.442, 4.379, 7.63], [1.751, 6.291, 1.705], [0.058, 7.34, 9.085], [5.762, 3.722, 10.963], [4.911, 1.775, 7.903], [3.775, 5.357, 0.51], [2.551, 8.612, 8.482], [2.223, 5.75, 8.41], [6.207, 8.891, 0.174], [10.741, 0.809, 0.127], [4.137, 5.422, 3.843], [1.045, 0.061, 4.232], [9.75, 2.26, 2.161], [8.832, 4.021, 3.672], [6.898, 6.036, 0.763], [8.219, 3.638, 0.226], [5.975, 0.022, 9.668], [6.193, 10.389, 5.615], [8.077, 6.688, 3.428], [7.978, 9.716, 7.459], [10.174, 3.019, 9.104], [7.552, 0.61, 2.266], [4.25, 3.418, 5.739], [0.732, 7.133, 6.548], [9.998, 10.786, 2.33], [9.392, 7.836, 6.313]], "Si": [[3.662, 4.885, 5.303], [4.534, 4.646, 10.411], [0.664, 0.358, 10.109], [7.136, 5.171, 7.034], [4.749, 0.378, 2.317], [0.521, 5.494, 0.998], [5.348, 2.878, 6.791], [9.511, 1.547, 8.719], [0.83, 6.387, 7.97], [3.155, 6.735, 1.065], [8.575, 5.512, 4.343], [10.265, 3.522, 3.055], [4.203, 7.081, 3.828], [10.036, 7.004, 10.239], [8.582, 10.832, 3.185], [10.615, 7.258, 5.393], [5.436, 9.684, 10.107], [1.44, 3.136, 5.194], [6.966, 4.404, 0.887], [9.629, 4.512, 8.657], [1.979, 0.994, 3.322], [2.545, 9.08, 10.006], [5.016, 10.676, 4.564], [10.68, 0.989, 1.724]], "Y": [[1.491, 3.602, 9.025], [6.67, 7.97, 2.289], [1.711, 9.309, 5.257], [6.941, 0.438, 7.515], [4.133, 1.373, 9.946], [7.175, 2.303, 3.89], [6.961, 7.144, 9.85], [10.675, 0.859, 5.752], [7.308, 1.667, 0.356], [9.941, 9.218, 7.99], [4.064, 7.056, 8.046], [7.358, 8.459, 5.68]]}}, "run_times": ["melt and quench on the learned potential PET-MAD-S 1.6 (with VASP's single points, to correct its pressure), 6 runs (97 to 102 atoms): 3,666 to 7,228 s each on 4 vCPUs (AMD EPYC, Intel Xeon).", "r²SCAN+rVV10 relaxation in VASP, 6 runs (97 to 102 atoms): 243 to 2,048 s each on 16 vCPUs (AMD EPYC, Intel Xeon).", "r²SCAN response to a field in VASP, 4 runs (97 to 102 atoms): 896 to 2,224 s each on 16 vCPUs (AMD EPYC, Intel Xeon).", "r²SCAN+rVV10 force constants in VASP, 4 runs (97 to 102 atoms): 559 to 760 s each on 16 vCPUs (AMD EPYC).", "r²SCAN+rVV10 elastic constants in VASP, 6 runs (97 to 102 atoms): 883 to 1,367 s each on 16 vCPUs (AMD EPYC).", "HSE06 levels in VASP, 4 runs (97 to 102 atoms): 172 to 280 s each on 16 vCPUs (AMD EPYC, Intel Xeon).", "r²SCAN optical spectrum in VASP, 4 runs (97 to 102 atoms): 675 to 1,280 s each on 16 vCPUs (AMD EPYC).", "r²SCAN response to a field in VASP (again, by damped steps, as the Born charges had missed their sum rule), 2 runs (97 to 102 atoms): 2,403 to 3,181 s each on 16 vCPUs (AMD EPYC)."]}